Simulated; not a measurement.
{"formula": "Hf2TaMn3", "space_group": "P6_3/mmc", "property": "relaxed structure and formation energy", "method": {"name": "r²SCAN", "program": "dft", "known_error": "On magnetic metals in our tests, it missed measured formation enthalpies by 0.08 eV per atom and volumes by 2% on average. Its competing phases and elements may have used any of our builds. Put on one zero, their energies agreed within 0.13 meV per atom in nine of ten, but about one magnetic run in fifty ended in another state."}, "notes": ["A learned potential took the relaxation's first steps, and DFT finished it. No distortion of lower symmetry was looked for, except any that an order of spins or orbitals brings, so the crystal may be unstable against one.", "The values with spin–orbit coupling rest on a further run, with no atom moved and the spins started along c. All the others leave it out.", "The hull is built from a list of measured and predicted phases of these elements, in the same method. Most of those were relaxed by a learned potential and then loosely by DFT, which in a few left the potential's cell as it was.", "In our tests the cohesive energies of 22 transition metals missed by 0.4 eV per atom on average, and a compound carries its elements' errors in proportion.", "The states at the Fermi level are averaged over about 0.1 eV.", "The formation energy is relative to hcp Hf, bcc Ta and antiferromagnetic δ-Mn (lower in r²SCAN than its usual form).", "Our list of phases has no other structure of this formula, so none was compared.", "r²SCAN can give a metal moments that are too large, or that the real one lacks, and can choose the wrong order."], "caution": "Some of these results are doubtful; see the notes after them.", "structure": {"cell": {"a": 5.155, "c": 8.687}, "sites": [["Hf", "4f", "1/3", "2/3", 0.0666], ["Ta", "2a", 0, 0, 0], ["Mn", "6h", 0.8287, 0.6574, 0.25]], "relaxed_in": "r²SCAN", "before_relaxation": {"source": "a calculated one, made by putting other elements into a structure from the Materials Project or the Crystallography Open Database and relaxing it with the learned potential PET-OMat", "space_group": "P6_3/mmc", "cell": {"a": 5.158, "c": 8.145}, "sites": [["Hf", "4f", "1/3", "2/3", 0.0632], ["Ta", "2a", 0, 0, 0], ["Mn", "6h", 0.8233, 0.6466, 0.25]]}}, "values": {"formation_energy_eV_per_atom": -0.133, "energy_above_hull_meV_per_atom": 12, "cohesive_energy_eV_per_atom": 5.19, "band_gap_eV": 0.0, "states_at_fermi_level_per_eV_per_atom": 0.75, "unenhanced_sommerfeld_coefficient_mJ_per_K2_per_mol_of_atoms": 1.76, "density_g_per_cm3": 11.67, "volume_Å3_per_atom": 16.66, "magnetic_order": "antiferromagnetic", "kind_of_order_is_decided_in_this_method": true, "net_moment_μB_per_formula_unit": 0.0, "formation_energy_with_spin_orbit_eV_per_atom": -0.14, "band_gap_with_spin_orbit_eV": 0.0, "states_at_fermi_level_with_spin_orbit_per_eV_per_atom": 0.76, "dimensions_of_bonding": 3, "is_polar": false, "nearest_neighbours_Å": {"Mn–Mn": 2.51, "Ta–Mn": 2.66, "Hf–Mn": 3.03}, "neighbours": {"Hf": "9 Mn (6 at 3.03 and 3 at 3.11 Å), 3 Ta at 3.03 Å and 4 Hf at 3.19 Å", "Ta": "6 Mn at 2.66 Å and 6 Hf at 3.03 Å [icosahedron]", "Mn": "4 Mn (2 at 2.51 and 2 at 2.65 Å), 2 Ta at 2.66 Å and 6 Hf (4 at 3.03 and 2 at 3.11 Å) [icosahedron]"}, "lowest_mixture_of_other_formulas": [{"formula": "HfMn2", "space_group": "P6_3/mmc", "share_of_atoms": 0.75, "formation_energy_eV_per_atom": -0.192, "structure_is_from": "the Materials Project"}, {"formula": "Ta", "space_group": "P-42_1m", "share_of_atoms": 0.167, "formation_energy_eV_per_atom": -0.01, "lies_below_the_elements_reference": true, "structure_is_from": "the Materials Project"}, {"formula": "Hf", "share_of_atoms": 0.083}], "energy_above_that_mixture_meV_per_atom": 12}, "notes_on_the_results": {"notes": ["A non-collinear magnetic order, of which none was calculated, is likely to be lower.", "In its magnetic order, a distortion strains the crystal by up to 1.4% and shifts atoms by up to 0.04 Å, which is averaged out in the structure that is given."]}, "run_times": {"relaxation_and_ground_state": ["The learned potential PET-OMat, first guess at the structure, which DFT may not use (12 atoms): 6 s on 4 vCPUs (AMD EPYC).", "r²SCAN single point, 6 runs (12 atoms, spin-polarised): from 14 s (75 k-points) to 46 s (240 k-points, light settings) on 4 vCPUs (AMD EPYC), summing to 3.6 min.", "r²SCAN relaxation (12 atoms, 320 k-points, spin-polarised, 6 steps): 36 s on 16 vCPUs (AMD EPYC).", "r²SCAN relaxation (12 atoms, 600 k-points, spin-polarised, 3 steps): 50 s on 4 vCPUs (Intel Xeon 6975P-C).", "r²SCAN single point, 9 runs (12 atoms): from 13 s (245 k-points, light settings) to 45 s (196 k-points, spin-polarised, light settings) on 4 vCPUs (AMD EPYC), summing to 3.7 min.", "r²SCAN single point, 14 runs (spin-polarised): from 13 s (12 atoms, 245 k-points, light settings) to 79 s (24 atoms, 224 k-points) on 16 vCPUs (AMD EPYC), summing to 6.8 min.", "r²SCAN single point (12 atoms, 245 k-points, spin-polarised, light settings): 40 s on 4 vCPUs (AMD EPYC).", "r²SCAN single point, 4 runs (spin-polarised): from 19 s (12 atoms, 245 k-points, light settings) to 28 s (24 atoms, 120 k-points, light settings) on 16 vCPUs, summing to 90 s.", "r²SCAN relaxation, 9 runs (spin-polarised): from 10 s (12 atoms, 245 k-points, 2 steps) to 75 s (24 atoms, 108 k-points, 7 steps) on 16 vCPUs (AMD EPYC), summing to 5.3 min.", "r²SCAN single point with band energies (24 atoms, 224 k-points, bands at 135 k-points, spin-polarised): 1.7 min on 16 vCPUs (AMD EPYC).", "r²SCAN single point with density of states (24 atoms, 54 k-points, 432-point k-mesh for the density of states, spin-polarised): 48 s on 16 vCPUs (AMD EPYC).", "r²SCAN+SOC single point with density of states (24 atoms, 54 k-points, 432-point k-mesh for the density of states): 3.3 min on 16 vCPUs (AMD EPYC).", "Together these used 5.9 vCPU-hours."]}}